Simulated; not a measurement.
{"formula": "Fe3Sn2", "space_group": "R-3m", "property": "sound speeds, the Debye temperature, and rough estimates of the thermal conductivity", "method": {"name": "Christoffel's equation for sound, starting from the crystal as relaxed in vdW-DF2", "program": "VASP 6.6.1", "run_in": "vdW-DF2", "by_quantity": ["Debye temperature, longitudinal speed of sound, transverse speed of sound: vdW-DF2, from the elastic constants"], "in_general": "The elastic constants, from strained cells in the ground state's own method, give the speeds and the Debye temperature. Cahill's model gives the conductivity of a glass, and Slack's formula a rough one for the crystal, with no scattering calculated and the anharmonicity guessed from Poisson's ratio. In our test on 51 measured crystals, with r²SCAN's elastic constants, Slack's was typically off by a factor of 2.6, either way. The ground state's own program gives the stresses. Our own scripts fit the elastic constants to them, and apply the published formulas."}, "structure": {"cell": {"a": 5.499, "c": 20.49}, "sites": [["Fe", "18h", 0.1557, 0.8443, 0.4474], ["Sn", "6c", 0, 0, 0.108], ["Sn", "6c", 0, 0, 0.3292]], "relaxed_in": "vdW-DF2", "starting_structure": "a calculated one from the Materials Project"}, "values": {"longitudinal_sound_speed_of_a_polycrystal_in_km/s": 4.12, "shear_sound_speed_of_a_polycrystal_in_km/s": 2.32, "Debye_mean_of_the_sound_speeds_in_km/s": 2.58, "highest_sound_speed_in_any_direction_in_km/s": 4.22, "lowest_sound_speed_in_any_direction_in_km/s": 2.12, "acoustic_impedance_of_a_polycrystal_in_MRayl": 31.0, "Debye_temperature_from_the_elastic_constants_in_K": 294, "least_lattice_thermal_conductivity_at_300_K_by_Cahill's_model_in_W/(m_K)": 0.67, "lattice_thermal_conductivity_at_300_K_by_Slack's_formula_in_W/(m_K)": null}, "notes_on_the_results": {"notes": ["Sound, from the elastic constants by VASP's vdW-DF2: in a polycrystal 4.12 km/s lengthwise and 2.32 in shear, from a bulk modulus of 73.5 GPa, a shear modulus of 40.6 GPa and a density of 7.52 g/cm³. Its acoustic impedance is 31.0 MRayl.", "The three waves' speeds in km/s are 4.15, 2.44 and 2.12 along a; 4.20, 2.35 and 2.35 along c. Over all directions they range from 2.12 to 4.22.", "Debye temperature: 294 K, from a mean speed of 2.58 km/s, which is over the single crystal's directions and weights the slowest waves most.", "Cahill's model gives 0.67 W/(m K) at 300 K for the conductivity that its lattice would have as a glass, which is roughly the least that it could have.", "In vdW-DF2 it is a metal, whose electrons carry and scatter heat, so Slack's estimate is left out."]}, "run_times": {"this_calculation": ["The learned potential PET-OMat, finite-difference Hessian to precondition DFT's relaxation, 5 runs (10 atoms): 10 s each on 4 vCPUs (AMD EPYC), summing to 50 s.", "VASP, vdW-DF2 relaxation in a fixed cell for the elastic constants, 5 runs (10 atoms, 11×11×11 k-mesh, spin-polarised): from 33 min (2 steps) to 6.0 h (7 steps) on 16 vCPUs, summing to 22 h.", "Together these used 357 vCPU-hours."]}}